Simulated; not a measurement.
{"formula": "Ta6PtSb", "space_group": "Pm-3", "property": "Bader charges", "method": {"name": "r²SCAN, with Bader's analysis of the density", "program": "our DFT code", "known_error": "In our tests on over 100 crystals, our DFT code's and VASP's mean charges of an element differed by 0.01 e in the median, and by about 0.3 e at most, in perchlorates, where our DFT code's match a calculation with all the electrons."}, "notes": ["A Bader charge is not an oxidation state: in a salt it's usually smaller, and in an alloy it also counts how the atoms share the space.", "Our own script averages the atoms' charges, and gives any maximum of the density on a bond between two like atoms of a non-metal or metalloid to those atoms.", "Electrons between the atoms, as in an electride, count as an atom's unless the density has a maximum there.", "The values leave out spin–orbit coupling."], "caution": "The crystal's structure or ground state is in some doubt; see the notes after the results.", "values": {"mean_charges_e": {"Ta": 0.54, "Pt": -2.04, "Sb": -1.17}, "mean_basin_volumes_Å3": {"Ta": 16.3, "Pt": 22.9, "Sb": 22.1}}, "structure": {"cell": {"a": 5.224}, "sites": [["Ta", "6f", 0.2473, 0, 0.5], ["Pt", "1a", 0, 0, 0], ["Sb", "1b", 0.5, 0.5, 0.5]], "relaxed_in": "r²SCAN", "starting_structure": "a calculated one, made by putting other elements into a structure from the Materials Project or the Crystallography Open Database and relaxing it with the learned potential PET-OMat"}, "ground_state": {"method": "r²SCAN", "program": "our DFT code", "energy_above_hull_meV_per_atom": 76, "magnetic_order": "ferromagnetic", "kind_of_order_is_decided_in_this_method": false}, "notes_on_the_results": {"notes": ["The remaining notes are on the crystal's structure and ground state.", "The magnetic order is undecided, since the lowest states are too close to rank with confidence. DFT often gives a metal weak moments that the real one lacks, so this one's may not be real."]}, "run_times": {"this_property": ["Our DFT code, r²SCAN single point with Bader charges (8 atoms, 686 k-points, spin-polarised): 58 s on 4 vCPUs (Intel Xeon)."]}}